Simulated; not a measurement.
{"formula": "TlCaPO4", "space_group": "P2_1/m", "property": "relaxed structure and formation energy", "method": {"name": "r²SCAN+rVV10", "program": "our DFT code", "known_error": "On layered crystals in our tests, it missed measured formation enthalpies by 0.08 eV per atom and volumes by 1.9% on average. Its competing phases and elements may have used any of our builds. Put on one zero, their energies agreed within 0.13 meV per atom in nine of ten, but about one magnetic run in fifty ended in another state."}, "notes": ["A learned potential took the relaxation's first steps, and DFT finished it. No distortion of lower symmetry was looked for, except any that an order of spins or orbitals brings, so the crystal may be unstable against one.", "The values with spin–orbit coupling rest on a further run, with no atom moved. All the others leave it out. In our tests on six compounds, our DFT code and VASP differed by 0.01 eV per atom on average in the coupling's effect on the formation energy.", "The hull is built from a list of measured and predicted phases of these elements, in the same method. Most of those were relaxed by a learned potential and then loosely by DFT, which in a few left the potential's cell as it was.", "Without spin–orbit coupling, which lowers free atoms of Tl, Pb, Bi and Po, the cohesive energy is too high.", "A label such as O1 counts that element's sites, in the structure's order.", "The formation energy is relative to hcp Tl, fcc Ca, black P (measured enthalpies usually start from red P or else from white P, which lies higher) and O₂ molecules.", "Our list of phases has no other structure of this formula, so none was compared.", "The gap in r²SCAN+rVV10 is typically 20 to 30% too narrow, by our tests.", "With spin–orbit coupling a gap in r²SCAN+rVV10 is usually too narrow, so it needn't be nearer the real one than the gap without."], "structure": {"cell": {"a": 5.709, "b": 5.443, "c": 7.394, "beta": 106.75}, "sites": [["Tl", "2e", 0.2164, 0.25, 0.4167], ["Ca", "2e", 0.2664, 0.25, 0.9361], ["P", "2e", 0.7332, 0.25, 0.8431], ["O", "2e", 0.8882, 0.25, 0.7038], ["O", "2e", 0.9072, 0.25, 0.0469], ["O", "4f", 0.4367, 0.5229, 0.1844]], "relaxed_in": "r²SCAN+rVV10", "before_relaxation": {"source": "a calculated one from the Alexandria database", "space_group": "P2_1/m", "cell": {"a": 5.804, "b": 5.624, "c": 7.693, "beta": 105.54}, "sites": [["Tl", "2e", 0.2107, 0.25, 0.3985], ["Ca", "2e", 0.2724, 0.25, 0.9389], ["P", "2e", 0.7444, 0.25, 0.8504], ["O", "2e", 0.9004, 0.25, 0.7149], ["O", "2e", 0.9136, 0.25, 0.0459], ["O", "4f", 0.4244, 0.5282, 0.1744]]}}, "values": {"formation_energy_eV_per_atom": -2.564, "energy_above_hull_meV_per_atom": 55, "cohesive_energy_eV_per_atom": 5.35, "band_gap_eV": 4.58, "gap_is_direct": false, "least_direct_gap_eV": 4.61, "density_g_per_cm3": 5.12, "volume_Å3_per_atom": 15.72, "magnetic_order": "none", "formation_energy_with_spin_orbit_eV_per_atom": -2.537, "band_gap_with_spin_orbit_eV": 4.37, "least_direct_gap_with_spin_orbit_eV": 4.4, "dimensions_of_bonding": 3, "is_polar": false, "nearest_neighbours_Å": {"P–O": 1.54, "Ca–O": 2.34, "Tl–O": 2.79}, "neighbours": {"Tl": "8 O at 2.79 to 3.28 Å [1 more O at 3.81 Å]", "Ca": "8 O (6 at 2.34 to 2.46 and 2 at 2.91 Å)", "P": "4 O (1 at 1.54 and 3 at 1.55 Å)", "O1": "1 P at 1.54 Å, 1 Ca at 2.34 Å and 3 Tl (2 at 2.87 and 1 at 3.21 Å)", "O2": "1 P at 1.55 Å, 3 Ca (1 at 2.42 and 2 at 2.91 Å) and 1 Tl at 2.79 Å", "O3": "1 P at 1.55 Å, 2 Ca at 2.34 and 2.46 Å and 2 Tl at 2.83 and 3.28 Å"}, "shortest_distances_of_other_pairs_Å": {"Ca–P": 2.92, "Tl–P": 3.39, "Tl–Ca": 3.65, "Ca–Ca": 3.74}, "lowest_mixture_of_other_formulas": [{"formula": "Ca3(PO4)2", "space_group": "R-3m", "share_of_atoms": 0.619, "formation_energy_eV_per_atom": -3.187, "structure_is_from": "the Materials Project"}, {"formula": "Tl3PO4", "space_group": "P6_3", "share_of_atoms": 0.381, "formation_energy_eV_per_atom": -1.697, "structure_is_from": "the Materials Project"}], "energy_above_that_mixture_meV_per_atom": 55}, "notes_on_the_results": {"notes": ["Through its 8 O, Tl shares faces with 2 Ca, edges with 4 Tl, 2 Ca and 3 P, and corners with 2 Tl, 4 Ca and 2 P. Through its 8 O, Ca shares faces with 2 Tl, edges with 2 Tl, 4 Ca and 4 P, and corners with 4 Tl and 2 Ca. Through its 4 O, P shares edges with 3 Tl and 4 Ca, and corners with 2 Tl.", "No moments survive from a start with parallel spins.", "The band gap is indirect, from a point near k = (0.32, 0.39, 0.24) to the zone-boundary point k = (0.5, 0.5, 0). At their nearest, the two edges' k-points lie 0.28 Å⁻¹ apart. The least direct gap lies at a point near k = (0.47, 0.46, 0.03). Here k is in the reciprocal axes of the conventional cell."]}, "run_times": {"relaxation_and_ground_state": ["The learned potential PET-MAD, first guess at the structure, which DFT may not use (14 atoms): 10 s on 4 vCPUs (Intel Xeon).", "Our DFT code, r²SCAN+rVV10 single point, 2 runs (14 atoms): 8 s (30 k-points) and 21 s (40 k-points, spin-polarised) on 4 vCPUs (Intel Xeon).", "Our DFT code, r²SCAN+rVV10 relaxation, 2 runs (14 atoms): 17 s (40 k-points, 8 steps) and 26 s (180 k-points, 2 steps) on 16 vCPUs (Intel Xeon).", "Our DFT code, r²SCAN+rVV10 single point with band energies (14 atoms, 48 k-points, bands at 104 k-points): 12 s on 16 vCPUs (Intel Xeon).", "Our DFT code, r²SCAN+rVV10 single point with band energies, 2 runs (14 atoms, 48 k-points): 16 s (bands at 20 k-points) and 16 s (bands at 23 k-points) on 4 vCPUs (Intel Xeon).", "Our DFT code, r²SCAN+rVV10+SOC single point with band energies, 2 runs (14 atoms, 30 k-points): 9 s (bands at 16 k-points) and 20 s (with a search for the band edges over many further k-points) on 16 vCPUs (Intel Xeon).", "Together these used 27 vCPU-minutes."]}}